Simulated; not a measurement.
{"formula": "SrAuAl", "space_group": "P6_3/mmc", "property": "Bader charges", "method": {"name": "r²SCAN, with Bader's analysis of the density", "program": "our DFT code", "known_error": "In our tests on over 100 crystals, our DFT code's and VASP's mean charges of an element differed by 0.01 e in the median, and by about 0.3 e at most, in perchlorates, where our DFT code's match a calculation with all the electrons."}, "notes": ["A Bader charge is not an oxidation state: in a salt it's usually smaller, and in an alloy it also counts how the atoms share the space.", "Our own script averages the atoms' charges, and gives any maximum of the density on a bond between two like atoms of a non-metal or metalloid to those atoms.", "Electrons between the atoms, as in an electride, count as an atom's unless the density has a maximum there.", "The values leave out spin–orbit coupling."], "caution": "The crystal's structure or ground state is in some doubt; see the notes after the results.", "structure": {"cell": {"a": 4.476, "c": 9.007}, "sites": [["Sr", "2a", 0, 0, 0], ["Au", "2c", "1/3", "2/3", 0.25], ["Al", "2d", "1/3", "2/3", 0.75]], "relaxed_in": "r²SCAN", "starting_structure": "a calculated one from the Alexandria database"}, "values": {"mean_charges_e": {"Sr": 1.4, "Au": -2.36, "Al": 0.96}, "mean_basin_volumes_Å3": {"Sr": 20.0, "Au": 40.7, "Al": 17.5}}, "ground_state": {"method": "r²SCAN", "program": "our DFT code", "energy_above_hull_meV_per_atom": 61, "magnetic_order": "none"}, "notes_on_the_results": {"notes": ["The remaining notes are on the crystal's structure and ground state.", "The crystal lies 61 meV per atom above another structure of this formula, one from Alexandria in space group P2_13."]}, "run_times": {"this_property": ["Our DFT code, r²SCAN single point with Bader charges (6 atoms, 726 k-points): 20 s on 4 vCPUs (Intel Xeon)."]}}